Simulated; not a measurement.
{"formula": "Na2PtH6", "space_group": "Fm-3m", "property": "point defect", "of": {"defect": "Nd on Na's site"}, "method": {"name": "HSE06 supercell at one k-point, with the atoms held where r²SCAN left them after a search in PBEsol, and corrected for its size, with the 4f electrons of Nd held in the core, as many as Nd³⁺ has", "program": "VASP 6.6.1, with our DFT code for the band gap and the permittivities, and pydefect 0.10.1 for the correction", "known_error": "This sort of defect wasn't checked systematically, but donors' levels deeper than 0.1 eV were 0.3 eV from measured ones on average, and anion vacancies' 0.5 eV; any level at which the 4f shell of Nd gains or loses an electron is missing, and so is any charge that needs one."}, "notes": ["Each charge's spin was chosen at a k-point that splits degenerate levels, and in PBEsol unless another came close there, so a higher one may be the true one. Only the nearest neighbours are listed, so longer bonds may be left out.", "In such a compound of Pt, HSE06's gap may be too wide as well as too narrow, and the levels' depths err with it.", "The remaining notes are on the crystal's structure and ground state.", "The gap in r²SCAN is typically 20 to 30% too narrow, by our tests.", "With spin–orbit coupling a gap in r²SCAN is usually too narrow, so it needn't be nearer the real one than the gap without."], "caution": "Some of these results are doubtful; see the notes after them.", "values": {"host_band_gap_eV": 4.61, "stable_charges": [2, 1, 0], "transition_levels": [{"charges": "+2/+1", "above_valence_band_eV": 3.46, "below_conduction_band_eV": 1.14}, {"charges": "+1/0", "above_valence_band_eV": 4.24, "below_conduction_band_eV": 0.37}]}, "structure": {"cell": {"a": 7.266}, "sites": [["Na", "8c", 0.25, 0.25, 0.25], ["Pt", "4a", 0, 0, 0], ["H", "24e", 0.2251, 0, 0]], "relaxed_in": "r²SCAN", "starting_structure": "a calculated one from the Materials Project"}, "ground_state": {"method": "r²SCAN", "program": "our DFT code", "energy_above_hull_meV_per_atom": 0, "magnetic_order": "none"}, "notes_on_the_results": {"notes": ["Charges from +2 to −4 were calculated, in a supercell of 72 atoms whose images lie 10.3 Å apart. There, at one mean-value k-point, away from Γ, VASP relaxed 28 defect structures with PBEsol, and then, with r²SCAN, the best at each charge that the defect held. A relaxation stops, often at its first step in the second functional, once it is predicted to gain under 4 meV more in the first or 8 meV in the second, and that gain is counted. One that runs out of steps may have up to 50 meV left. The size correction (after Kumagai and Oba) uses a static permittivity of 6.6.", "VASP then ran HSE06 on four of the defect's structures and on the perfect cell, with the atoms held. Those are the states that were stable in r²SCAN or might become so, and the hybrid hasn't tested any other charge. The valence-band top is the perfect cell's highest level, moved by r²SCAN's step from its k-point to the true top, and the gap of 4.6 eV is HSE06's by our DFT code. These values leave out spin–orbit coupling, which narrows the ground state's gap by 0.15 eV.", "As the Fermi level rises through the gap, the defect's charge goes from +2 to +1, then 0. (+2/+1) lies 3.46 eV above the valence-band top and 1.14 eV below the conduction-band bottom. (+1/0) lies 4.24 eV above the valence-band top and 0.37 eV below the conduction-band bottom. No negative state was found to be stable in the gap (though the crossing (0/−1) lies only 0.25 eV inside the conduction band).", "Counting from the valence-band top, the study from r²SCAN's energies, in the same gap, has (+2/+1) at 3.38 eV; (+1/0) at 4.11 eV.", "At a charge of +2, it has 12 H at 2.54 Å and 4 Pt at 3.07 Å, where Na had 12 H at 2.58 Å and 4 Pt at 3.15 Å. At a charge of +1, with one unpaired electron and 71% of the atoms' spin on one Nd and two Pt, it has 12 H at 2.47 to 2.58 Å, where Na had 12 H at 2.58 Å. At a charge of 0, with two unpaired electrons and 64% of the atoms' spin on one Nd and two Pt, it has 12 H at 2.47 to 2.58 Å, where Na had 12 H at 2.58 Å.", "The 4f electrons of Nd are held in the core, so any band edge, level or trapping that they would bring is left out. This method has missed carriers that trap themselves on low-spin Co in its oxides, so it may miss one on Pt here, and a level near a band edge may in truth be deeper.", "In r²SCAN another spin lay about as low at a charge of 0. The hybrid wasn't run with that spin, so such a charge may be more stable than it seems here."]}, "run_times": {"this_property": ["Our DFT code, r²SCAN single point (9 atoms, 5×5×5 k-mesh): 3 s on 4 vCPUs (Intel Xeon 6975P-C).", "Our DFT code, HSE06 single point with band energies (9 atoms, 4×4×4 k-mesh, bands at 1 k-point): 6 s on 16 vCPUs (Intel Xeon).", "Our DFT code, r²SCAN single point with band energies (9 atoms, 6×6×6 k-mesh, bands at 4 k-points): 5 s on 4 vCPUs (Intel Xeon).", "Our DFT code, r²SCAN DFPT Γ-point phonons, permittivity and Born charges with their ground state (9 atoms, 5×5×5 k-mesh, further k-points of its own for the field's response): 14 s on 4 vCPUs (Intel Xeon).", "pydefect, finite-size charge corrections, 33 runs: 2 to 3 s each on 4 vCPUs (AMD EPYC), summing to 80 s.", "Its runs, timed or not, include those on the perfect crystal, and the semilocal search for the defect's structures."]}}